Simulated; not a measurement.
{"formula": "Ca2Co3Ga9", "space_group": "C2/c", "property": "orbital make-up of the electronic states", "method": {"name": "r²SCAN, with Löwdin's projections of the states", "program": "our DFT code", "known_error": "In our tests on 61 crystals, our DFT code and VASP agreed within 0.05 eV on a centre and 1 point on a share nine times in ten, but another choice of orbitals often changes a share by 10 to 60% of itself, and typically moves a centre by 0.1 eV, or by 0.3 for an early metal's d and 0.7 for a metal's p."}, "notes": ["Our DFT code projects the states on free atoms' orbitals, made orthogonal by Löwdin's method, and our own script averages over energy, so counts and shares are approximate.", "A shell's centre is the mean energy of the middle 80% of its filled states, over all its element's atoms, and its marks are the means around their 10% and 90% points. Its count includes its share of the bonds, so a formally empty shell has one too.", "Energies are from the Fermi level, and states are counted down to −12 eV, or −17 for Ga 4s and Ga 4p. A shell may have gaps between its marks, so its centre is a mean and needn't be a level. Weight in a distant band can pull a mark far out, and the centre too.", "Densities of states are of both spins, and are converged to about 5%, except beside narrow peaks and in dips. Those at the Fermi level are averaged over about 0.1 eV, so beside a steep edge they take in its tail.", "The rest of the states lies in shells that aren't named, such as most elements' outer s, or in no orbital, as between the atoms. Most metals' empty p shells aren't projected on, so their neighbours' counts and shares take in part of that weight.", "The empty d shell of Ca is projected on for the shares, and not for the counts.", "The d shell of Ca is wide enough to take in part of the neighbours' states, so its weight at the Fermi level can be too high.", "The remaining notes are on the crystal's structure and ground state.", "r²SCAN puts the magnetic metals Cr, Fe and Co too low in energy beside many of their compounds, so one that has been made can seem unstable, most of all where that element is among its competing phases."], "structure": {"cell": {"a": 12.603, "b": 7.245, "c": 10.483, "beta": 113.64}, "sites": [["Ca", "8f", 0.1675, 0.083, 0.2502], ["Co", "4c", 0.25, 0.25, 0], ["Co", "8f", 0.086, 0.2428, 0.5005], ["Ga", "4e", 0, 0.3689, 0.25], ["Ga", "8f", 0.0623, 0.0885, 0.9363], ["Ga", "8f", 0.1, 0.4183, 0.0571], ["Ga", "8f", 0.1057, 0.311, 0.7491], ["Ga", "8f", 0.2257, 0.4194, 0.4361]], "relaxed_in": "r²SCAN", "starting_structure": "a calculated one from the Alexandria database"}, "values": {"filled_shells": {"Co 3d": {"electrons_per_atom": 8.0, "centre_eV": -1.44, "lower_mark_eV": -3.0, "upper_mark_eV": -0.6}, "Ga 4s": {"electrons_per_atom": 1.1, "centre_eV": -6.49, "lower_mark_eV": -10.1, "upper_mark_eV": -2.6}, "Ga 4p": {"electrons_per_atom": 2.3, "centre_eV": -3.57, "lower_mark_eV": -8.5, "upper_mark_eV": -0.8}}, "states_at_the_fermi_level_per_eV_per_atom": 0.38, "mean_states_per_eV_per_atom_in_ranges_from_the_fermi_level": {"−1.5 to 0 eV": 1.0, "−0.3 to 0 eV": 0.36, "0 to 0.3 eV": 0.38, "0 to 1.5 eV": 0.31}, "shares_at_the_fermi_level_percent": {"Co 3d": 44, "Ga 4p": 36, "Ca 3d": 11, "Ga 4s": 5, "the rest": 4}, "states_at_the_fermi_level_per_eV_per_atom_of_its_element": {"Ca 3d": 0.3, "Co 3d": 0.77, "Ga 4s": 0.027, "Ga 4p": 0.21}}, "ground_state": {"method": "r²SCAN", "program": "our DFT code", "energy_above_hull_meV_per_atom": 35, "magnetic_order": "none"}, "notes_on_the_results": {"notes": ["Within 1.5 eV of the Fermi level the density of states, per eV and atom and averaged over about 0.1 eV, is highest (1.86) at −1.20 eV. It stays above half of that from −1.58 to −0.73 eV, which reaches beyond those 1.5 eV. Within 1.5 eV of the Fermi level it is lowest (0.12) at +0.90 eV."]}, "run_times": {"this_property": ["Our DFT code, r²SCAN single point with density of states, 2 runs (28 atoms, 6×6×6 k-mesh, 12×12×12 k-mesh for the density of states): 6.5 to 10 min each on 16 vCPUs (Intel Xeon).", "Of these, the runs added for the analysis of the shells (methods run: r²SCAN) used 1.7 vCPU-hours.", "Of these, the runs added for the analysis of the Fermi level (methods run: r²SCAN) used 2.8 vCPU-hours.", "A calculation may also rest on runs that weren't added for it."]}}